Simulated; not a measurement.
{"formula": "K2EuGeSe5", "space_group": "P2_1/c", "property": "relaxed structure and ground state", "method": {"name": "r²SCANh", "program": "our DFT code", "in_general": "The crystal is relaxed with density functional theory in our DFT code, a plane-wave PAW code, using r²SCANh, a hybrid of r²SCAN with a tenth of exact exchange, with spin. DFT starts from a learned potential's guess (PET-MAD or PET-OMat) where that lies near the starting structure, and from the starting structure too where the guess goes far. A few collinear magnetic orders are tried wherever a moment survives, and the relaxation keeps the starting symmetry unless such an order lowers it. All this is at 0 K, for perfectly ordered crystals, without zero-point energy, spin–orbit coupling, a Hubbard U or long-range dispersion forces. Here r²SCAN relaxes each crystal first and searches its magnetic orders. r²SCANh then relaxes it again on a coarser k-mesh, and its energy is corrected to the usual mesh by the change that r²SCAN shows between the two. That leaves an error of about 2 meV per atom in an insulator, and up to 20 in a metal. Where both functionals give a crystal no moments and a gap of over 0.15 eV, and r²SCAN shows that the coarser mesh displaces its structure, that is corrected in the same way.", "caveats": ["With divalent europium a hybrid's gap can depend on the code. In HSE06, on the same structures of 18 such crystals, VASP's gap was 6 to about 75% narrower than that of our DFT code, with a median of 13%. The difference was mostly about 0.2 eV, so it matters most in narrow gaps. Our DFT code is probably nearer to HSE06's own result, since its all-electron and PAW gaps agreed within 3% in three such crystals, though no independent code has confirmed that."]}, "notes": ["Eu's 4f electrons are in the valence. Functionals often place such levels poorly, and we haven't tested r²SCANh on them."], "values": {"volume_Å3_per_atom": 29.35, "density_g_per_cm3": 4.39, "formation_energy_eV_per_atom": -1.227, "band_gap_eV": 1.2, "least_direct_gap_eV": 1.2, "magnetic_order": "ferromagnetic", "net_spin_moment_μB_per_formula_unit": 7.0, "largest_atomic_spin_moment_μB": 6.91}, "structure": {"cell": {"a": 11.827, "b": 10.015, "c": 8.922, "beta": 91.13}, "sites": [["K", "4e", 0.0457, 0.2028, 0.0296], ["K", "4e", 0.2005, 0.551, 0.8739], ["Eu", "4e", 0.4822, 0.2269, 0.1079], ["Ge", "4e", 0.2533, 0.0207, 0.7944], ["Se", "4e", 0.0706, 0.5134, 0.1952], ["Se", "4e", 0.2512, 0.635, 0.4999], ["Se", "4e", 0.2869, 0.2413, 0.866], ["Se", "4e", 0.4044, 0.5336, 0.1378], ["Se", "4e", 0.4122, 0.5678, 0.6613]], "relaxed_in": "r²SCANh", "starting_structure": "a measured one from the Crystallography Open Database", "before_relaxation": {"space_group": "P2_1/c", "cell": {"a": 11.806, "b": 9.963, "c": 8.946, "beta": 91.19}, "sites": [["K", "4e", 0.0559, 0.1995, 0.0395], ["K", "4e", 0.1978, 0.5559, 0.8743], ["Eu", "4e", 0.4837, 0.2306, 0.1053], ["Ge", "4e", 0.253, 0.0207, 0.7908], ["Se", "4e", 0.0697, 0.5143, 0.1945], ["Se", "4e", 0.2468, 0.6306, 0.5004], ["Se", "4e", 0.2878, 0.2446, 0.8572], ["Se", "4e", 0.4037, 0.5381, 0.1352], ["Se", "4e", 0.4079, 0.566, 0.6589]]}}, "measured": ["Measured at 167 K: a = 11.806 Å, b = 9.963 Å, c = 8.946 Å and β = 91.19° (Evenson and Dorhout, Inorganic Chemistry, 2001; COD 4319633). The relaxed volume is 0.4% larger. In the measured cell, the relaxed fractional coordinates put every atom within 0.16 Å of its measured place."], "notes_on_the_results": {"notes": ["Relaxed K₂EuGeSe₅: space group P2_1/c, 36 atoms in the primitive cell, 29.35 Å³ per atom, 4.39 g/cm³", "Neighbours: K1 has 6 Se at 3.25 to 3.73 Å and 1 Ge at 3.74 Å [2 more Se at 4.14 to 4.18 Å]. K2 has 7 Se at 3.18 to 3.50 Å. Eu has 9 Se at 3.10 to 3.53 Å. Ge has 4 Se at 2.33 to 2.41 Å [GeSe₄ tetrahedron, angles 100 to 117°]. Se1 has 1 Ge at 2.34 Å and 6 K at 3.30 to 3.73 Å. Se2 has 1 Ge at 2.41 Å, 1 Se at 2.46 Å (Ge–Se–Se 104°), 3 K (1 at 3.39, 1 at 3.50 and 1 at 3.58 Å) and 1 Eu at 3.44 Å. Se3 has 1 Ge at 2.33 Å, 2 Eu at 3.13 and 3.31 Å and 2 K at 3.25 and 3.27 Å. Se4 has 1 Ge at 2.35 Å, 3 Eu (1 at 3.22, 1 at 3.25 and 1 at 3.53 Å) and 1 K at 3.34 Å. Se5 has 1 Se at 2.46 Å, 3 Eu (1 at 3.10, 1 at 3.15 and 1 at 3.16 Å) and 1 K at 3.18 Å. The shortest K–K distance is 3.92 Å.", "DFT ends in this structure both from the starting structure and from a learned potential's guess. Those two relaxations were in r²SCAN, from whose result r²SCANh went on.", "Formation energy: −1.227 eV per atom, from bcc K (space group Im-3m), distorted bcc Eu (space group Cmme, antiferromagnetic in the lowest state that our search found in r²SCANh), Ge (space group Fd-3m) and trigonal Se (space group P3_121).", "Magnetism: ferromagnetic, with a net moment of 7.00 μB per formula unit (μ₀M = 0.309 T). The moments within atomic spheres, whose radii are about 0.4 of each atom's shortest bond and so grow with it, are Eu 6.91 μB. This order is the lowest that a search in r²SCAN found from 13 collinear starts. r²SCANh didn't give both parallel and opposed spins in states that can be compared, so no energy between orders is given. In r²SCAN itself, the best order with opposed spins lies within 0.1 meV per Eu of parallel spins.", "r²SCAN had relaxed the crystal to 29.21 Å³ per atom.", "Band gap (r²SCANh): 1.20 eV, direct, at a point near k = (0.17, 0, 0.29). Both edges belong to the majority spin. The valence bands are as high at the zone-boundary point k = (0.5, 0.5, 0), to within 0.01 eV. On this structure r²SCAN's gap is 0.34 eV, and direct. Here k is in the reciprocal axes of the conventional cell."]}, "run_times": {"this_calculation": ["The learned potential PET-OMat, first guess at the structure, which DFT may not use (36 atoms): 11 s on 4 vCPUs (Intel Xeon).", "Our DFT code, r²SCAN single point, 25 runs (spin-polarised): from 14 s (36 atoms, 12 k-points, light settings) to 3.8 min (72 atoms, 24 k-points) on 16 vCPUs, summing to 27 min.", "Our DFT code, r²SCAN single point (36 atoms, 2 k-points, spin-polarised): 27 s on 4 vCPUs (AMD EPYC).", "Our DFT code, r²SCAN relaxation, 2 runs (36 atoms, spin-polarised): 83 s (12 k-points, 9 steps) and 3.1 min (24 k-points, 10 steps) on 16 vCPUs.", "Our DFT code, r²SCANh single point (36 atoms, 2 k-points, spin-polarised): 70 s on 16 vCPUs (Intel Xeon).", "Our DFT code, r²SCANh single point (36 atoms, 4 k-points, spin-polarised): 54 s on 32 vCPUs (AMD EPYC).", "Our DFT code, PBEsol+U single point (36 atoms, 4 k-points, spin-polarised): 95 s on 4 vCPUs (Intel Xeon).", "Our DFT code, r²SCANh single point (36 atoms, 2 k-points, spin-polarised): 15 min on 16 vCPUs (Intel Xeon).", "Our DFT code, r²SCANh relaxation (36 atoms, 2 k-points, spin-polarised, 9 steps): 2.8 min on 16 vCPUs (AMD EPYC).", "Our DFT code, r²SCAN single point with band energies, 2 runs (36 atoms, 54 k-points, spin-polarised): 2.6 min (bands at 72 k-points) and 3.8 min (bands at 21 k-points) on 16 vCPUs (AMD EPYC).", "Our DFT code, r²SCANh single point with band energies (36 atoms, 4 k-points, bands at 1 k-point, spin-polarised): 84 s on 32 vCPUs (AMD EPYC).", "Together these used 17 vCPU-hours."]}}